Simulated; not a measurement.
{"fragment": "H2", "formula": "H2", "face": "Ni(111)", "about": "Part of a network of reactions for the thermal atomic layer deposition of Ni on itself. The slab was cut from the crystal at rev-vdW-DF2's lattice (a = 3.497 Å), and is 6.1 Å thick, with its lowest 50% of atoms held. It's a magnet in rev-vdW-DF2, with up to 0.7 μB on an atom, and the learned potentials that proposed its structures take no spin. In rev-vdW-DF2's tests of this slab with Cl, CO and an adatom, a finer k-mesh than the energies' moved an energy of adsorption by up to 0.01 eV (0.8%), a wider cell (where the site was the same) by 0.007 eV (0.4%), and more held layers by 0.01 eV (0.6%), where the percentages are of those energies' mean size. r²SCAN+rVV10 makes the clean slab a stronger magnet than rev-vdW-DF2 does (0.81 μB an atom against 0.65), and can stand apart on it: counted from CH₄ and H₂, it puts a C atom 0.48 eV higher, against at most 0.13 on the pure metals without spin.", "method": "Plane-wave PAW DFT. rev-vdW-DF2 made the structures and vibrations, from starts that learned potentials proposed, and r²SCAN+rVV10, optB88-vdW and RPBE are single points on those structures. optB88-vdW is close kin to rev-vdW-DF2, so their agreement shows little, and RPBE has no dispersion, so it binds large fragments too weakly. A star marks what is adsorbed. Each fragment is alone in its cell on a clean face, where a film that grows is crowded and rough. Energies are electronic, with no zero-point energy unless they say so. The slab is Ni64, with its lowest 32 atoms held, in a cell of 0.85 nm² by 22.5 Å, with a dipole correction. Its k-mesh is 2×2 shifted for structures and 3×3 shifted for energies, which are extrapolated from a Gaussian smearing of 0.2 eV. Each energy had a search for lower electronic states. rev-vdW-DF2's also tested for a magnet, and the other methods have spin only where it found one. Free molecules and solids were relaxed in rev-vdW-DF2 too, in cells and meshes of their own, and each method has one cutoff for them and the slab. Atoms count as bonded within 1.22 times the sum of their covalent radii plus 0.1 Å, and hollows of different stacking aren't told apart. Wavenumbers are with the slab held still, so by the reduced mass the stretch of a bond to one of its atoms is too low, by up to about half where that atom is much the lighter.", "search": "The learned potential PET-MAD relaxed 40 starts, which were made by bringing the free molecule down onto the face, and as that could put its centre on the slab, 24 more that were docked. It then tried 16 changes to the lowest. Another learned potential relaxed 48 more starts. DFT relaxed 2 of the proposed structures.", "known_errors": ["Against 9 binding energies of H, O and small molecules on Ru, Rh and Ir, derived from measurements, the mean absolute error was 0.33 eV (29% of the mean size) in rev-vdW-DF2, 0.49 (43%) in r²SCAN+rVV10, 0.33 (29%) in optB88-vdW and 0.29 (25%) in RPBE. In rev-vdW-DF2, all of them were too strong. RPBE's error is mostly that of NH₃ and two alkanes, which it binds too weakly or not at all. In rev-vdW-DF2, 7 differences between them of over 0.2 eV (0.61 on average) were 25% off, and 100% had the right sign. So rev-vdW-DF2 missed our pass mark (0.2 eV and 25%, with differences under 50% off and 85% right in sign). Trends between faces are barely tested. No measured case had a halogen, a precursor or a large ligand, or was on Mo or a compound.", "A random 75 early fragments were searched again, about three times as hard and from another seed. In rev-vdW-DF2 that found a state over 0.1 eV lower (3% of a mean formation energy) in 6 of them, by at most 0.8 eV. The larger ones among them had had about 50 to 65 starts on PET-MAD, where later ones have 112."], "first_starts_that_became_something_else_on_PET-MAD": {"2 H*": 10}, "adsorption_energy_eV": {"reaction": "H2(g) → H2*", "rev-vdW-DF2": -0.26, "r²SCAN+rVV10": -0.35, "optB88-vdW": -0.2, "RPBE": 0.0, "range": "0.35 eV, 173% of their mean size (0.15 eV without RPBE)", "signs": "too near zero to tell"}, "desorption": {"about": "Whole, by detailed balance with an ideal gas, assuming that every collision sticks with no barrier, on 15 sites a nm². It may react sooner. The adsorbate's atoms vibrate harmonically on a rigid slab, with imaginary modes and those under 50 cm⁻¹ raised to that, which understates the entropy of what is loosely bound.", "°C": [200, 300, 400], "rev-vdW-DF2_zero_point_change_on_adsorbing_eV": 0.09, "free_energy_of_adsorption_at_10_Pa_eV": {"rev-vdW-DF2": [0.66, 0.85, 1.03], "r²SCAN+rVV10": [0.57, 0.76, 0.94], "optB88-vdW": [0.72, 0.91, 1.09]}, "log10_rate_constant_per_s": {"rev-vdW-DF2": [11.8, 12.2, 12.4], "r²SCAN+rVV10": [10.9, 11.4, 11.7], "optB88-vdW": [12.5, 12.7, 12.9], "range": [1.6, 1.3, 1.2]}, "unbound_at_this_structure_or_too_weakly_bound_for_a_rate_in": ["RPBE"]}, "in_rev-vdW-DF2": {"bonded": "H to 1 Ni (×2)", "bonds_to_the_slab_Å": {"H1–Ni(s)": [1.6], "H2–Ni(s)": [1.6]}, "own_bonds_Å": {"H1–H2": 0.88}, "bader_charge_e": -0.02, "bader_charges_e": {"H1": -0.01, "H2": -0.01}, "work_function_eV": {"clean": 5.33, "with_it": 5.07}, "d_band_centre_of_the_bonded_atoms_when_clean_eV": -1.46, "moment_of_the_cell_μB": {"clean": 41.45, "with_it": 41.11}, "largest_move_of_a_slab_atom_Å": 0.11, "wavenumbers_cm-1": "88 267 298 875 1604 2626", "poses_and_their_eV_above_it_on_the_structures_mesh": [["H to 1 Ni (×2)", 0.0], ["no bond to the slab", 0.21]], "structure_Å": "H1 0.00 0.00 1.65; H2 0.47 0.74 1.65; Ni(s) 0.23 0.37 0.11"}, "run_times": ["a search for a fragment's poses with the learned potential PET-MAD (66 atoms): 168 s on 16 vCPUs (Intel Xeon).", "relaxations with a learned potential, and not DFT (66 atoms): 5 s on one shared H100.", "rev-vdW-DF2 relaxation of a slab, 3 runs (64 to 66 atoms): 78 to 214 s each on 16 vCPUs (AMD EPYC, Intel Xeon).", "rev-vdW-DF2 single point on a slab, with a search for lower electronic states, 3 runs (64 to 66 atoms): 145 to 280 s each on 16 vCPUs (AMD EPYC, Intel Xeon).", "r²SCAN+rVV10 single point on a slab, with a search for lower electronic states, 2 runs (64 to 66 atoms): 550 to 571 s each on 16 vCPUs (Intel Xeon).", "optB88-vdW single point on a slab, with a search for lower electronic states, 2 runs (64 to 66 atoms): 158 to 413 s each on 16 vCPUs (AMD EPYC, Intel Xeon).", "RPBE single point on a slab, with a search for lower electronic states, 2 runs (64 to 66 atoms): 113 to 316 s each on 16 vCPUs (AMD EPYC, Intel Xeon).", "rev-vdW-DF2 force constants of an adsorbate by finite differences in the DFT code (66 atoms): 408 s on 16 vCPUs (Intel Xeon)."]}